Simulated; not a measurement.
{"material": "amorphous SiO₂/largely crystalline HfO₂ with an oxide layer of 75% Mg and 25% W", "family": "dipole layers between amorphous silica and largely crystalline hafnia", "design": {"dopant": "Mg", "codopant": "W", "share": 25}, "added_cations_1e14_per_cm2": {"Mg": 5.44, "W": 1.81}, "method": "Learned potentials made this structure. NEP89 quenched the two films, and PET-MAD relaxed them, and then, with every mass set to 25 u, melted the middle of the stack at 5000 K, held it at 3200 K for 4.5 ps, cooled it to 1400 K in 9 ps and then to 100 K, and relaxed it. r²SCAN at 500 eV (PAW, Γ point, dipole correction) then relaxed it for up to 12 steps, towards 0.12 eV/Å. Atoms tagged 0 stayed where the potentials put them, and those tagged 2 moved as one body. The undoped stacks' and crystalline oxides' values were calculated beforehand in the DFT code, with the same PAW files. A threshold shift is the vacuum step of a blank, which is the same stack with a layer of HfO₂, less this stack's.", "check_against_measurements": "This method missed its check: for six elements, differences between mean shifts were 0.32 V off, where 0.25 was allowed and predicting no change gives 0.44. That supports a large change's direction, and not its size. The other quantities are unchecked. No measured shift was compared for W.", "limits": "There is no silicon channel, gate metal or fixed charge, and the layer was put at the interface by hand. The potentials have no explicit long-range electrostatics. PET-MAD's energies favour large dipoles more than r²SCAN's do, so it probably exaggerates differences between layers. The slab's free faces can set its gap. The melt's height is fixed by an assumed volume for each oxide, which the added thickness mostly repeats.", "note": "This is one small glass. Its step scatters from glass to glass by 0.6 to 1.2 V, depending on the layer, so only the mean of many is a prediction. A state's shares are as the DFT code divides it among the atoms, and another division would give other shares.", "zero_of_the_shifts": "The blank only adds HfO₂ to HfO₂, which should shift nothing, yet its vacuum step lies 0.26 ± 0.05 V from that of the stack with no layer, for an unknown cause. So the zero of these shifts is unsure by about that much, and those from the blank were mostly more negative than the measured ones. This layer's mean shift is negative from the blank and positive from the stack with no layer, so the calculation doesn't show which way it moves a threshold.", "threshold_shift_of_all_cells_V": {"mean": -0.252, "standard_error": 0.067, "cells": 127, "mean_from_the_stack_with_no_layer": 0.016}, "r2SCAN": {"vacuum_step_hafnia_less_silica_eV": -1.514, "slab_gap_eV": 2.604, "highest_filled_state_shares": {"O": 0.95, "Si": 0.03, "Hf": 0.0, "Mg": 0.01, "W": 0.0}, "lowest_empty_state_shares": {"O": 0.39, "Si": 0.02, "Hf": 0.04, "Mg": 0.0, "W": 0.55}, "threshold_shift_V": 0.052, "largest_force_left_eV_per_angstrom": 0.569, "dopants": {"Mg": {"effective_coordination_number": 4.0, "oxygen_bond_angstrom": 2.006, "share_of_its_oxygens_on_Si": 0.74, "share_of_its_oxygens_on_Hf": 0.32}, "W": {"effective_coordination_number": 4.33, "oxygen_bond_angstrom": 1.827, "share_of_its_oxygens_on_Si": 0.2, "share_of_its_oxygens_on_Hf": 0.7}}, "Si_O_Si_bridges": 42, "oxygens_on_one_Si": 12, "O_O_bonds": 0}, "structure_from_the_learned_potentials": {"cell_angstrom": [10.5, 10.5, 29.0], "elements": "O Si O O O O O O O O O O O Si Si Si O O Si Si O O O O Si Si O Si Si O Si O Si O O O O Si O Si Si O O O Si O O O O O Si O O O O O O O Si O Si O Si O O Si Si Si Si O O O Hf O O Hf Hf O O O O O O O O O O O O Hf O O O Hf O Hf O O O O O O Hf O Hf O O Hf Hf Hf O O Hf O O O Hf Hf O O O O Hf O Hf Hf O Hf O Hf O Hf O O Hf Hf O O O Hf O O O Hf O Mg Mg O O O Mg O O Mg W O O O Mg Mg O O W O", "tags": "01100111000100001100110111110001100100111000001010010110000111100011001111121122222111212221111211212221112211212222112211212122112221122211121211111111111111111111", "positions_angstrom": [[9.02, 7.674, 6.198], [8.852, 7.417, 12.212], [4.241, 7.218, 9.77], [6.569, 7.898, 8.808], [5.704, 0.952, 7.85], [10.38, 7.094, 11.91], [8.012, 5.994, 12.305], [2.827, 1.86, 9.425], [7.184, 9.766, 6.26], [5.627, 4.313, 5.632], [6.888, 3.154, 7.517], [1.164, 2.804, 10.975], [9.786, 10.264, 6.158], [10.114, 6.482, 6.536], [3.222, 9.884, 6.478], [6.782, 3.162, 5.888], [5.458, 3.21, 18.018], [3.298, 2.113, 16.05], [4.653, 4.762, 6.898], [9.652, 3.538, 6.173], [5.959, 5.849, 10.571], [0.942, 4.831, 12.375], [3.261, 10.345, 8.03], [5.845, 2.786, 9.877], [6.456, 5.655, 12.073], [2.894, 6.376, 9.875], [2.29, 6.909, 11.314], [0.497, 10.48, 13.903], [9.175, 4.836, 8.795], [6.327, 1.685, 5.398], [5.993, 0.391, 6.326], [7.022, 10.182, 10.184], [5.494, 8.254, 13.532], [0.166, 2.249, 6.031], [3.303, 5.57, 6.473], [9.491, 3.058, 12.565], [5.41, 5.811, 7.864], [2.508, 6.942, 6.89], [2.109, 9.723, 10.127], [5.457, 2.856, 11.469], [7.737, 8.859, 9.54], [2.224, 7.022, 8.483], [3.272, 8.268, 6.398], [9.987, 6.098, 8.128], [8.67, 9.215, 6.689], [1.891, 0.118, 5.857], [8.376, 8.068, 10.76], [4.352, 3.371, 7.734], [6.014, 1.427, 12.032], [10.084, 5.055, 5.726], [0.534, 0.724, 6.56], [9.777, 4.412, 10.228], [1.067, 7.062, 6.179], [3.965, 8.738, 13.428], [6.14, 4.055, 12.338], [8.748, 9.251, 8.31], [8.274, 3.358, 5.317], [9.363, 3.619, 7.756], [5.638, 2.512, 8.323], [6.186, 8.475, 14.97], [5.973, 10.399, 11.44], [5.635, 6.719, 13.005], [10.486, 3.783, 11.574], [4.597, 10.316, 5.758], [0.81, 0.624, 8.19], [6.348, 6.304, 9.064], [2.639, 3.151, 10.432], [1.2, 6.413, 12.51], [2.168, 0.381, 9.08], [7.698, 5.417, 9.059], [8.719, 8.289, 13.513], [2.777, 4.714, 9.836], [0.143, 7.542, 18.489], [0.096, 8.828, 20.064], [7.17, 8.782, 19.984], [1.914, 0.705, 23.251], [1.819, 10.214, 19.589], [9.166, 3.878, 17.911], [3.663, 7.104, 23.682], [3.663, 9.911, 23.623], [7.162, 9.913, 23.631], [7.164, 1.854, 23.681], [3.663, 4.662, 23.628], [6.97, 0.733, 19.327], [7.287, 3.613, 20.057], [3.589, 8.764, 19.892], [8.903, 4.708, 21.675], [1.192, 10.118, 15.488], [8.912, 7.43, 21.867], [8.912, 0.708, 23.253], [5.412, 9.956, 21.669], [3.995, 5.922, 19.07], [9.063, 6.295, 17.86], [5.326, 10.042, 19.497], [1.671, 8.872, 18.112], [1.913, 5.956, 23.255], [6.901, 6.013, 16.663], [4.993, 0.623, 17.679], [8.902, 9.957, 21.669], [1.777, 6.379, 17.965], [7.161, 4.664, 23.636], [5.412, 4.708, 21.674], [5.414, 0.707, 23.254], [1.942, 3.498, 18.171], [5.52, 4.582, 19.559], [3.585, 8.453, 16.274], [3.663, 1.852, 23.681], [0.164, 3.293, 22.155], [0.09, 2.353, 18.354], [2.044, 4.977, 19.481], [1.911, 4.704, 21.672], [8.926, 1.211, 17.935], [3.665, 8.542, 22.152], [1.914, 2.178, 21.863], [5.413, 7.429, 21.869], [1.91, 9.953, 21.668], [3.387, 7.699, 18.032], [8.924, 4.944, 19.648], [0.161, 9.912, 23.62], [0.164, 7.104, 23.681], [3.57, 0.829, 19.729], [0.122, 0.854, 19.771], [0.164, 8.541, 22.151], [1.741, 1.012, 17.779], [7.163, 3.298, 22.158], [8.81, 10.275, 19.51], [7.165, 7.106, 23.683], [3.664, 3.293, 22.155], [0.076, 3.564, 20.011], [6.959, 1.621, 17.36], [0.165, 1.853, 23.68], [8.912, 5.958, 23.258], [5.416, 2.18, 21.869], [7.051, 6.049, 19.482], [7.29, 7.552, 18.211], [5.414, 5.957, 23.259], [8.913, 2.181, 21.867], [0.162, 4.662, 23.626], [6.399, 9.425, 12.69], [3.661, 2.212, 18.243], [3.713, 3.538, 19.999], [1.913, 7.427, 21.865], [0.247, 2.483, 16.159], [7.163, 8.547, 22.155], [1.356, 1.494, 13.983], [5.281, 9.579, 16.242], [2.47, 8.375, 14.634], [4.529, 9.974, 10.939], [5.503, 8.5, 18.034], [0.183, 6.088, 19.885], [9.217, 2.429, 14.28], [8.917, 8.811, 18.066], [6.953, 0.327, 15.958], [4.168, 9.028, 9.33], [8.292, 4.866, 16.466], [7.67, 3.186, 15.969], [9.289, 5.256, 15.155], [1.699, 6.818, 13.946], [2.821, 9.085, 11.81], [7.778, 9.681, 14.369], [1.3, 9.498, 13.011], [9.474, 0.436, 14.128], [1.667, 1.433, 15.789], [3.842, 3.013, 11.534]]}, "structure_after_r2SCAN": {"cell_angstrom": [10.5, 10.5, 29.0], "elements": "O Si O O O O O O O O O O O Si Si Si O O Si Si O O O O Si Si O Si Si O Si O Si O O O O Si O Si Si O O O Si O O O O O Si O O O O O O O Si O Si O Si O O Si Si Si Si O O O Hf O O Hf Hf O O O O O O O O O O O O Hf O O O Hf O Hf O O O O O O Hf O Hf O O Hf Hf Hf O O Hf O O O Hf Hf O O O O Hf O Hf Hf O Hf O Hf O Hf O O Hf Hf O O O Hf O O O Hf O Mg Mg O O O Mg O O Mg W O O O Mg Mg O O W O", "tags": "01100111000100001100110111110001100100111000001010010110000111100011001111121122222111212221111211212221112211212222112211212122112221122211121211111111111111111111", "positions_angstrom": [[9.02, 7.674, 6.198], [8.717, 7.264, 12.214], [3.979, 7.531, 10.084], [6.569, 7.898, 8.808], [5.704, 0.952, 7.85], [10.242, 6.94, 11.985], [7.873, 5.859, 12.113], [2.857, 1.88, 9.342], [7.184, 9.766, 6.26], [5.627, 4.313, 5.632], [6.888, 3.154, 7.517], [1.152, 2.825, 10.86], [9.786, 10.264, 6.158], [10.114, 6.482, 6.536], [3.222, 9.884, 6.478], [6.782, 3.162, 5.888], [5.023, 3.37, 17.339], [2.863, 2.297, 15.44], [4.653, 4.762, 6.898], [9.652, 3.538, 6.173], [5.763, 5.842, 10.493], [0.74, 4.635, 12.508], [3.261, 10.345, 8.03], [5.847, 2.712, 9.889], [6.317, 5.581, 11.981], [2.82, 6.404, 9.91], [2.082, 6.708, 11.338], [0.177, 10.448, 13.44], [9.175, 4.836, 8.795], [6.327, 1.685, 5.398], [5.993, 0.391, 6.326], [7.033, 10.145, 10.204], [5.372, 8.136, 13.473], [0.166, 2.249, 6.031], [3.303, 5.57, 6.473], [9.242, 2.873, 12.176], [5.41, 5.811, 7.864], [2.508, 6.942, 6.89], [1.914, 9.868, 10.213], [5.401, 2.774, 11.45], [7.786, 8.85, 9.555], [2.224, 7.022, 8.483], [3.272, 8.268, 6.398], [9.987, 6.098, 8.128], [8.67, 9.215, 6.689], [1.891, 0.118, 5.857], [8.344, 8.018, 10.772], [4.352, 3.371, 7.734], [6.102, 1.405, 12.091], [10.084, 5.055, 5.726], [0.534, 0.724, 6.56], [9.836, 4.501, 10.194], [1.067, 7.062, 6.179], [3.872, 8.653, 13.252], [6.049, 3.997, 12.299], [8.748, 9.251, 8.31], [8.274, 3.358, 5.317], [9.363, 3.619, 7.756], [5.638, 2.512, 8.323], [5.996, 8.372, 15.006], [5.956, 10.381, 11.435], [5.547, 6.616, 12.968], [10.403, 3.681, 11.487], [4.597, 10.316, 5.758], [0.81, 0.624, 8.19], [6.348, 6.304, 9.064], [2.639, 3.144, 10.356], [1.044, 6.216, 12.57], [2.168, 0.381, 9.08], [7.698, 5.417, 9.059], [8.425, 8.022, 13.563], [2.868, 4.725, 9.816], [-0.392, 7.668, 17.754], [-0.495, 8.973, 19.334], [6.71, 8.997, 19.313], [1.405, 0.9, 22.55], [1.344, 10.394, 18.893], [8.521, 3.876, 17.277], [3.154, 7.298, 22.981], [3.154, 10.105, 22.922], [6.653, 10.107, 22.93], [6.656, 2.049, 22.98], [3.155, 4.856, 22.927], [6.523, 0.936, 18.657], [6.773, 3.839, 19.398], [3.09, 8.938, 19.25], [8.395, 4.903, 20.974], [0.659, 10.319, 15.093], [8.404, 7.624, 21.166], [8.404, 0.902, 22.552], [4.903, 10.151, 20.968], [3.466, 6.08, 18.434], [8.626, 6.326, 17.039], [4.933, 10.166, 18.838], [1.156, 8.999, 17.487], [1.405, 6.15, 22.554], [6.532, 5.929, 15.69], [4.596, 0.792, 17.026], [8.394, 10.151, 20.968], [1.275, 6.529, 17.312], [6.652, 4.858, 22.935], [4.904, 4.902, 20.973], [4.906, 0.901, 22.553], [1.446, 3.633, 17.532], [5.026, 4.779, 18.843], [3.154, 8.767, 15.797], [3.154, 2.046, 22.98], [-0.345, 3.487, 21.454], [-0.406, 2.464, 17.716], [1.506, 5.126, 18.793], [1.402, 4.898, 20.971], [8.481, 1.25, 17.223], [3.156, 8.736, 21.451], [1.405, 2.372, 21.162], [4.905, 7.623, 21.168], [1.402, 10.147, 20.967], [2.889, 7.862, 17.472], [8.361, 5.137, 18.909], [-0.348, 10.106, 22.919], [-0.344, 7.298, 22.98], [3.114, 0.974, 19.054], [-0.364, 0.998, 19.118], [-0.345, 8.735, 21.45], [1.313, 1.181, 17.157], [6.655, 3.492, 21.457], [8.303, 10.319, 18.785], [6.656, 7.3, 22.982], [3.155, 3.487, 21.454], [-0.445, 3.752, 19.307], [6.529, 1.793, 16.713], [-0.344, 2.047, 22.979], [8.403, 6.152, 22.557], [4.907, 2.374, 21.168], [6.487, 6.217, 18.444], [6.729, 7.611, 16.96], [4.906, 6.151, 22.558], [8.405, 2.375, 21.166], [-0.346, 4.856, 22.925], [6.274, 9.338, 12.67], [3.206, 2.369, 17.6], [3.224, 3.703, 19.311], [1.405, 7.621, 21.164], [-0.164, 2.686, 15.559], [6.654, 8.741, 21.454], [1.01, 1.444, 13.366], [4.782, 9.85, 15.662], [2.12, 8.447, 14.23], [4.538, 10.119, 10.801], [5.021, 8.605, 17.47], [-0.389, 6.267, 19.182], [8.138, 2.093, 13.475], [8.34, 8.875, 17.219], [6.533, 0.499, 15.27], [4.597, 9.08, 9.184], [7.97, 4.834, 15.67], [7.326, 3.168, 15.109], [9.12, 5.242, 14.503], [1.585, 6.671, 13.972], [2.828, 8.854, 11.494], [7.646, 9.608, 14.237], [1.079, 9.337, 12.783], [9.093, 0.292, 13.49], [1.219, 1.64, 15.18], [3.8, 2.91, 11.513]]}, "run_times": ["melt and quench of 2 cells with the learned potential PET-MAD, 64 runs (164 atoms): 1,999 to 5,488 s each on 4 vCPUs (AMD EPYC, Intel Xeon).", "r²SCAN relaxation, 128 runs (164 atoms): 104 to 896 s each on 16 vCPUs (AMD EPYC, Intel Xeon).", "HSE06 single point, 4 runs (164 atoms): 408 to 715 s each on 16 vCPUs (AMD EPYC, Intel Xeon)."]}